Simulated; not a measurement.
{"formula": "C12H8N2O4Pd", "space_group": "P2_1/c", "property": "refractive index and optical absorption", "method": {"name": "r²SCAN+rVV10 by independent particles, moved to HSE06's gap, without excitons, local fields, phonons or spin–orbit coupling", "program": "dft", "known_error": "In our tests on three crystals of molecules or rare-gas atoms the refractive index was 6 to 9% too high, partly because their relaxed cells are denser than the measured ones."}, "notes": ["If this gap lies between the filled and the empty d levels of Pd, excitations within that shell can absorb light far below it.", "The onsets rest on HSE06's gap, which is too narrow in such crystals, and leave out excitons, which lower a real edge and so take back much of that error, or reverse it. In our two tests, that gap lay 0.3 and 0.4 eV above the measured edge of absorption.", "Coordinates of k are in the reciprocal axes of the conventional cell.", "The remaining notes are on the crystal's structure and ground state.", "In a crystal of molecules, the gap in r²SCAN+rVV10 was typically 35 to 45% narrower than by G₀W₀ in our tests."], "structure": {"cell": {"a": 3.576, "b": 12.708, "c": 11.463, "beta": 90.31}, "sites": [["N", "4e", 0.1923, 0.0399, 0.1574], ["H", "4e", 0.2742, 0.2302, 0.7972], ["H", "4e", 0.3256, 0.6083, 0.7166], ["H", "4e", 0.4067, 0.0437, 0.5966], ["H", "4e", 0.4259, 0.6514, 0.0541], ["Pd", "2a", 0, 0, 0], ["C", "4e", 0.0093, 0.2088, 0.0818], ["C", "4e", 0.1761, 0.1442, 0.1783], ["C", "4e", 0.3024, 0.1861, 0.2824], ["C", "4e", 0.3309, 0.5254, 0.7379], ["C", "4e", 0.4597, 0.1195, 0.3656], ["C", "4e", 0.4725, 0.0122, 0.3428], ["O", "4e", 0.0262, 0.6957, 0.9081], ["O", "4e", 0.096, 0.6557, 0.5099]], "relaxed_in": "r²SCAN+rVV10", "starting_structure": "a measured one from the Crystallography Open Database"}, "values": {"refractive_index_at_long_wavelengths": 1.89, "electronic_permittivity": 3.56, "refractive_index_at_589_nm": 1.95, "refractive_index_at_589_nm_by_polarisation": {"at 24° from a": 1.6, "at 25° from c": 2.09, "along b": 2.11}, "birefringence_at_long_wavelengths": 0.463, "birefringence_at_589_nm": 0.509, "abbe_number": 20, "onset_of_direct_absorption_at_1_per_μm_eV": 3.55, "onset_above_band_gap_eV": 0.01, "onset_of_direct_absorption_at_10_per_μm_eV": 4.43, "direct_absorption_at_589_nm_per_μm": 0, "efficiency_of_an_ideal_solar_cell_0.5_μm_thick_by_direct_absorption_percent": 1.0}, "ground_state": {"method": "r²SCAN+rVV10", "program": "dft", "energy_above_hull_meV_per_atom": 230, "magnetic_order": "none"}, "notes_on_the_results": {"notes": ["Every transition is moved up by 1.27 eV, which makes the least direct gap 3.53 eV, as in HSE06. That is also its band gap.", "The transition across r²SCAN+rVV10's least direct gap, at the zone-boundary point k = (0.5, 0, 0), is weak: its Kane energy 2|p|²/m is 0.22 eV, as a mean over polarisations. That is summed over the 2 transitions within about 0.03 eV of the lowest. The first transition at that point whose mean Kane energy is 1 eV or more lies 2.09 eV higher.", "Some polarisation reaches 1 per μm at 3.53 eV, and at 4.41 eV all of them do, a spread of 0.88 eV. The first polarisation lies at 7° from a and the last at 6° from a, 1° apart. In between, the strongest absorption falls back to 1.9 per μm, at 4.11 eV.", "Up to 11 eV, the mean ε₂, smoothed by 0.1 eV, has 8 peaks, of which the lowest in energy and the most prominent are 0.33 at 3.7 eV, 6.5 at 5.7 eV, 4.8 at 6.2 eV and 4.6 at 6.9 eV."]}, "run_times": {"this_property": ["HSE06 single point with band energies (54 atoms, 24 k-points, bands at 5 k-points): 34 s on 32 vCPUs (Intel Xeon).", "r²SCAN+rVV10 single point with independent-particle optics (54 atoms, 40 k-points, 20-point k-mesh for the optics, 246 bands, k·p interpolation between the k-points): 89 s on 16 vCPUs (Intel Xeon).", "r²SCAN+rVV10 single point with independent-particle optics (54 atoms, 40 k-points, 1 k-point for the optics, 80 empty bands): 18 s on 16 vCPUs (AMD EPYC).", "Together these used 47 vCPU-minutes."]}}